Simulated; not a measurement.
{"material": "amorphous SiO₂/largely crystalline HfO₂ with an oxide layer of 75% Tc and 25% Ba", "family": "dipole layers between amorphous silica and largely crystalline hafnia", "design": {"dopant": "Tc", "codopant": "Ba", "share": 25}, "added_cations_1e14_per_cm2": {"Ba": 1.81, "Tc": 5.44}, "method": "Learned potentials made this structure. NEP89 quenched the two films, and PET-MAD relaxed them, and then, with every mass set to 25 u, melted the middle of the stack at 5000 K, held it at 3200 K for 4.5 ps, cooled it to 1400 K in 9 ps and then to 100 K, and relaxed it. r²SCAN at 500 eV (PAW, Γ point, dipole correction) then relaxed it for up to 12 steps, towards 0.12 eV/Å. Atoms tagged 0 stayed where the potentials put them, and those tagged 2 moved as one body. The undoped stacks' and crystalline oxides' values were calculated beforehand in the DFT code, with the same PAW files. A threshold shift is the vacuum step of a blank, which is the same stack with a layer of HfO₂, less this stack's. In trials with Tc alone, no chain of bonds joined the silica to the hafnia in 8 of 11 cells. The shift of such a cell is that of two separate faces with the oxide between them, and not of a bonded gate stack.", "check_against_measurements": "This method missed its check: for six elements, differences between mean shifts were 0.32 V off, where 0.25 was allowed and predicting no change gives 0.44. That supports a large change's direction, and not its size. The other quantities are unchecked. No measured shift was compared for Ba. No measured shift was compared for Tc.", "limits": "There is no silicon channel, gate metal or fixed charge, and the layer was put at the interface by hand. The potentials have no explicit long-range electrostatics. PET-MAD's energies favour large dipoles more than r²SCAN's do, so it probably exaggerates differences between layers. The slab's free faces can set its gap. The melt's height is fixed by an assumed volume for each oxide, which the added thickness mostly repeats.", "note": "This is one small glass. Its step scatters from glass to glass by 0.6 to 1.2 V, depending on the layer, so only the mean of many is a prediction. A state's shares are as the DFT code divides it among the atoms, and another division would give other shares.", "zero_of_the_shifts": "The blank only adds HfO₂ to HfO₂, which should shift nothing, yet its vacuum step lies 0.26 ± 0.05 V from that of the stack with no layer, for an unknown cause. So the zero of these shifts is unsure by about that much, and those from the blank were mostly more negative than the measured ones.", "r2SCAN": {"vacuum_step_hafnia_less_silica_eV": -0.634, "slab_gap_eV": 1.832, "highest_filled_state_shares": {"O": 0.95, "Si": 0.0, "Hf": 0.03, "Tc": 0.0, "Ba": 0.01}, "lowest_empty_state_shares": {"O": 0.49, "Si": 0.0, "Hf": 0.01, "Tc": 0.49, "Ba": 0.01}, "threshold_shift_V": -1.207, "largest_force_left_eV_per_angstrom": 0.657, "dopants": {"Ba": {"effective_coordination_number": 5.65, "oxygen_bond_angstrom": 2.735, "share_of_its_oxygens_on_Si": 0.31, "share_of_its_oxygens_on_Hf": 0.08}, "Tc": {"effective_coordination_number": 3.94, "oxygen_bond_angstrom": 1.722, "share_of_its_oxygens_on_Si": 0.08, "share_of_its_oxygens_on_Hf": 0.28}}, "Si_O_Si_bridges": 46, "oxygens_on_one_Si": 4, "O_O_bonds": 0}, "structure_from_the_learned_potentials": {"cell_angstrom": [10.5, 10.5, 32.0], "elements": "O Si O Si O O Si Si O Si O Si O O O O Si O O O O Si Si O O O Si O O O O O Si O O O O Si O O O O Si O O Si Si Si O O O Si O O Si O O O O O O Si Si O O O O O Si Si Si Si O Hf O O Hf O O O Hf Hf O O O Hf O Hf O Hf O O Hf O O O O Hf O O O O O Hf Hf O O Hf Hf O O Hf Hf O Hf O O Hf O O O O O O O O Hf O Hf O Hf O O O O O O Hf O O O Hf Hf Hf O Tc O O Tc O O O O O O O O Ba Tc Tc O O Tc O O O O O Ba O Tc O O O O", "tags": "0011100001111100010101111001100101010111011010111111001101100000000000111122222221121211112122221211111121212222222221211112222111221212111121111111111111111111111111111111111", "positions_angstrom": [[10.264, 2.8, 5.512], [2.263, 7.018, 7.056], [2.034, 3.785, 12.238], [7.516, 0.8, 13.049], [4.142, 7.521, 10.717], [3.798, 2.827, 8.301], [10.419, 5.594, 7.552], [8.931, 3.667, 6.02], [3.517, 6.931, 6.053], [5.473, 7.799, 11.572], [7.826, 0.122, 9.902], [4.497, 3.192, 9.753], [7.498, 4.212, 11.655], [6.466, 8.555, 10.533], [2.628, 7.058, 8.636], [5.298, 7.05, 7.877], [6.586, 6.3, 8.469], [7.115, 1.777, 11.843], [7.691, 7.498, 8.534], [8.753, 6.231, 10.61], [1.378, 5.684, 6.873], [9.032, 10.079, 10.868], [4.774, 9.96, 13.786], [6.133, 2.981, 9.686], [10.489, 0.283, 10.797], [4.754, 1.205, 6.36], [3.985, 2.627, 6.697], [8.503, 10.177, 12.412], [8.241, 1.722, 14.204], [5.816, 10.239, 8.33], [1.142, 0.468, 6.142], [5.032, 8.581, 12.906], [9.658, 3.0, 8.582], [2.548, 0.473, 10.486], [2.437, 2.69, 6.148], [4.059, 2.364, 11.076], [10.167, 6.987, 8.328], [7.323, 5.72, 11.175], [3.872, 4.603, 10.227], [3.96, 5.469, 12.816], [7.506, 3.908, 5.234], [1.684, 8.579, 10.655], [6.318, 10.01, 9.825], [3.308, 9.922, 7.452], [8.838, 2.665, 9.948], [5.055, 7.336, 6.29], [1.293, 10.056, 10.127], [9.035, 7.337, 9.444], [6.311, 5.708, 9.914], [3.75, 0.402, 12.909], [9.401, 8.627, 10.294], [3.077, 4.984, 11.617], [1.452, 8.335, 6.548], [1.031, 9.946, 8.548], [2.603, 7.322, 10.228], [5.178, 0.125, 10.765], [5.306, 8.948, 6.066], [1.996, 6.072, 11.049], [6.496, 6.658, 12.216], [5.923, 6.235, 5.424], [10.247, 4.506, 8.734], [1.723, 9.815, 7.127], [6.281, 4.722, 5.995], [6.855, 5.044, 7.485], [4.933, 3.802, 6.067], [8.547, 2.899, 7.403], [9.44, 5.187, 6.33], [0.447, 2.175, 7.997], [0.943, 2.064, 6.427], [4.836, 10.209, 7.024], [3.848, 0.808, 11.351], [7.405, 2.885, 10.717], [5.511, 5.249, 20.964], [2.326, 1.315, 22.578], [0.621, 6.344, 26.702], [0.616, 8.786, 26.764], [9.37, 2.398, 26.341], [2.366, 6.394, 24.744], [4.116, 6.343, 26.701], [2.368, 1.146, 24.76], [2.366, 7.64, 26.333], [0.51, 9.184, 21.442], [4.267, 9.463, 15.174], [9.367, 9.118, 24.951], [2.184, 7.846, 20.925], [5.869, 2.398, 26.342], [6.155, 8.108, 21.403], [4.002, 4.037, 21.376], [1.379, 2.868, 14.959], [2.346, 6.673, 22.677], [5.864, 6.398, 24.743], [0.607, 0.008, 23.116], [0.62, 4.981, 25.226], [2.367, 3.864, 24.944], [7.618, 8.786, 26.766], [0.618, 3.543, 26.76], [7.62, 10.411, 23.058], [9.367, 7.642, 26.334], [7.647, 5.691, 22.998], [8.952, 8.256, 21.84], [9.346, 8.949, 16.732], [4.32, 2.475, 22.564], [4.063, 10.461, 23.093], [9.48, 6.53, 22.634], [4.118, 10.233, 25.242], [0.664, 7.792, 22.945], [9.37, 6.394, 24.747], [0.726, 3.982, 21.253], [7.619, 10.234, 25.244], [5.869, 3.869, 24.947], [7.619, 1.101, 26.719], [2.368, 2.396, 26.342], [0.618, 10.233, 25.243], [9.371, 3.864, 24.942], [7.621, 4.98, 25.223], [0.621, 1.099, 26.718], [4.116, 8.784, 26.762], [9.314, 1.426, 22.648], [4.119, 1.098, 26.717], [1.349, 5.558, 14.38], [2.35, 2.712, 21.009], [10.004, 1.384, 18.273], [0.551, 2.499, 22.744], [5.869, 9.122, 24.954], [7.621, 3.543, 26.757], [5.868, 1.15, 24.76], [5.867, 7.64, 26.333], [3.395, 0.34, 17.321], [5.973, 1.295, 22.708], [8.162, 8.837, 19.196], [4.117, 4.98, 25.225], [2.367, 9.119, 24.951], [8.167, 6.695, 17.721], [9.369, 1.145, 24.761], [1.043, 4.403, 19.221], [7.616, 6.346, 26.697], [4.08, 5.198, 23.112], [4.129, 9.24, 21.356], [3.574, 7.867, 16.956], [5.737, 5.687, 17.66], [4.117, 3.541, 26.758], [1.173, 6.471, 19.522], [7.598, 9.518, 21.006], [5.804, 6.449, 22.498], [4.24, 3.675, 19.163], [4.284, 9.355, 17.476], [8.435, 4.072, 15.825], [0.627, 5.172, 23.095], [4.235, 5.116, 18.153], [8.214, 3.428, 18.457], [7.494, 1.024, 19.504], [0.076, 8.316, 19.591], [5.939, 9.455, 17.191], [0.24, 6.806, 17.774], [3.417, 4.649, 16.718], [4.216, 9.123, 19.24], [4.066, 7.736, 22.726], [1.899, 2.444, 17.728], [7.334, 2.938, 15.267], [8.801, 2.097, 19.267], [7.561, 2.43, 22.534], [2.395, 5.298, 21.183], [9.268, 7.922, 18.055], [9.473, 0.171, 21.058], [6.081, 3.759, 14.475], [9.928, 3.933, 13.319], [3.29, 6.333, 18.927], [9.514, 2.809, 20.757], [4.705, 6.595, 14.8], [5.732, 0.102, 21.107], [1.046, 4.032, 13.745], [2.306, 10.374, 21.169], [6.23, 0.208, 13.786], [6.666, 2.135, 16.585], [10.213, 5.853, 20.856]]}, "structure_after_r2SCAN": {"cell_angstrom": [10.5, 10.5, 32.0], "elements": "O Si O Si O O Si Si O Si O Si O O O O Si O O O O Si Si O O O Si O O O O O Si O O O O Si O O O O Si O O Si Si Si O O O Si O O Si O O O O O O Si Si O O O O O Si Si Si Si O Hf O O Hf O O O Hf Hf O O O Hf O Hf O Hf O O Hf O O O O Hf O O O O O Hf Hf O O Hf Hf O O Hf Hf O Hf O O Hf O O O O O O O O Hf O Hf O Hf O O O O O O Hf O O O Hf Hf Hf O Tc O O Tc O O O O O O O O Ba Tc Tc O O Tc O O O O O Ba O Tc O O O O", "tags": "0011100001111100010101111001100101010111011010111111001101100000000000111122222221121211112122221211111121212222222221211112222111221212111121111111111111111111111111111111111", "positions_angstrom": [[10.264, 2.8, 5.512], [2.263, 7.018, 7.056], [2.066, 3.777, 12.194], [7.515, 0.769, 13.038], [4.169, 7.549, 10.712], [3.798, 2.827, 8.301], [10.419, 5.594, 7.552], [8.931, 3.667, 6.02], [3.517, 6.931, 6.053], [5.501, 7.812, 11.57], [7.842, 0.122, 9.881], [4.501, 3.177, 9.76], [7.49, 4.202, 11.642], [6.494, 8.557, 10.523], [2.628, 7.058, 8.636], [5.298, 7.05, 7.877], [6.586, 6.3, 8.469], [7.128, 1.769, 11.848], [7.691, 7.498, 8.534], [8.76, 6.213, 10.588], [1.378, 5.684, 6.873], [9.036, 10.066, 10.856], [4.784, 9.926, 13.821], [6.136, 2.958, 9.681], [10.496, 0.268, 10.8], [4.754, 1.205, 6.36], [3.985, 2.627, 6.697], [8.483, 10.135, 12.39], [8.359, 1.656, 14.141], [5.816, 10.239, 8.33], [1.142, 0.468, 6.142], [5.103, 8.572, 12.92], [9.658, 3.0, 8.582], [2.564, 0.454, 10.491], [2.437, 2.69, 6.148], [4.072, 2.341, 11.081], [10.167, 6.987, 8.328], [7.334, 5.707, 11.161], [3.904, 4.593, 10.248], [4.045, 5.426, 12.861], [7.506, 3.908, 5.234], [1.687, 8.567, 10.646], [6.332, 10.012, 9.821], [3.308, 9.922, 7.452], [8.84, 2.661, 9.946], [5.055, 7.336, 6.29], [1.302, 10.047, 10.128], [9.036, 7.333, 9.438], [6.312, 5.706, 9.909], [3.767, 0.365, 12.917], [9.41, 8.617, 10.288], [3.142, 4.989, 11.657], [1.452, 8.335, 6.548], [1.031, 9.946, 8.548], [2.63, 7.324, 10.234], [5.195, 0.112, 10.77], [5.306, 8.948, 6.066], [2.064, 6.085, 11.093], [6.533, 6.664, 12.2], [5.923, 6.235, 5.424], [10.247, 4.506, 8.734], [1.723, 9.815, 7.127], [6.281, 4.722, 5.995], [6.855, 5.044, 7.485], [4.933, 3.802, 6.067], [8.547, 2.899, 7.403], [9.44, 5.187, 6.33], [0.447, 2.175, 7.997], [0.943, 2.064, 6.427], [4.836, 10.209, 7.024], [3.864, 0.785, 11.366], [7.406, 2.872, 10.714], [5.317, 4.186, 20.877], [2.071, 0.307, 22.439], [0.362, 5.318, 26.574], [0.356, 7.76, 26.636], [9.111, 1.372, 26.213], [2.107, 5.367, 24.616], [3.857, 5.317, 26.573], [2.108, 0.12, 24.632], [2.107, 6.613, 26.205], [0.244, 8.16, 21.341], [4.28, 9.422, 15.197], [9.108, 8.092, 24.822], [1.846, 6.798, 20.774], [5.61, 1.372, 26.213], [5.882, 7.057, 21.304], [3.751, 3.04, 21.202], [1.215, 2.422, 14.63], [2.07, 5.632, 22.522], [5.605, 5.371, 24.615], [0.335, -1.003, 22.987], [0.361, 3.954, 25.097], [2.108, 2.838, 24.816], [7.359, 7.76, 26.638], [0.359, 2.516, 26.632], [7.355, 9.378, 22.95], [9.108, 6.616, 26.206], [7.385, 4.649, 22.897], [8.684, 7.183, 21.741], [9.556, 8.524, 16.91], [4.078, 1.457, 22.384], [3.842, 9.453, 22.962], [9.219, 5.473, 22.526], [3.858, 9.206, 25.114], [0.397, 6.758, 22.838], [9.111, 5.368, 24.619], [0.492, 2.966, 21.088], [7.36, 9.208, 25.116], [5.61, 2.842, 24.818], [7.36, 0.074, 26.59], [2.109, 1.37, 26.214], [0.358, 9.206, 25.114], [9.112, 2.838, 24.814], [7.362, 3.954, 25.095], [0.362, 0.073, 26.59], [3.857, 7.758, 26.634], [9.05, 0.4, 22.514], [3.86, 0.072, 26.589], [1.43, 5.185, 14.562], [2.099, 1.703, 20.869], [9.129, 1.21, 17.85], [0.287, 1.472, 22.562], [5.61, 8.096, 24.826], [7.362, 2.517, 26.628], [5.609, 0.124, 24.632], [5.608, 6.614, 26.205], [3.037, -0.296, 17.488], [5.724, 0.291, 22.58], [7.841, 7.964, 19.039], [3.858, 3.954, 25.097], [2.108, 8.092, 24.823], [7.791, 6.509, 16.871], [9.11, 0.119, 24.633], [0.683, 3.428, 19.03], [7.357, 5.319, 26.568], [3.79, 4.164, 22.961], [3.916, 8.241, 21.265], [3.535, 7.396, 16.64], [5.293, 4.889, 17.393], [3.858, 2.515, 26.63], [0.773, 5.513, 19.36], [7.358, 8.438, 20.976], [5.54, 5.401, 22.39], [3.909, 2.909, 18.967], [4.061, 8.809, 17.485], [9.31, 3.472, 16.122], [0.393, 4.131, 22.948], [3.803, 4.225, 17.822], [7.735, 3.48, 18.78], [6.834, 0.943, 19.382], [-0.231, 7.382, 19.471], [5.72, 9.081, 17.348], [-0.319, 5.862, 17.641], [3.09, 3.6, 16.412], [3.903, 8.238, 19.158], [3.78, 6.704, 22.578], [1.208, 1.638, 17.324], [7.91, 2.989, 15.329], [8.199, 1.895, 19.121], [7.316, 1.418, 22.449], [2.15, 4.297, 20.964], [8.993, 7.252, 17.826], [9.139, -0.865, 20.949], [7.129, 4.314, 14.615], [9.892, 3.947, 13.229], [2.776, 5.464, 18.457], [9.213, 1.905, 20.618], [5.219, 6.468, 14.8], [5.547, -0.926, 20.973], [1.014, 3.827, 13.674], [2.057, 9.336, 21.088], [6.239, 0.21, 13.806], [6.832, 2.285, 16.421], [9.931, 4.836, 20.735]]}, "run_times": ["melt and quench of 2 cells with the learned potential PET-MAD, 64 runs (175 atoms): 2,248 to 10,662 s each on 4 vCPUs (AMD EPYC, Intel Xeon).", "r²SCAN relaxation, 127 runs (175 atoms): 218 to 2,602 s each on 16 vCPUs (AMD EPYC, Intel Xeon).", "HSE06 single point, 2 runs (175 atoms): 895 to 1,028 s each on 16 vCPUs (AMD EPYC)."]}